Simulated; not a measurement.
{"formula": "Ti6Fe5Ga", "space_group": "Immm", "property": "orbital make-up of the electronic states", "method": {"name": "r²SCAN, with Löwdin's projections of the states", "program": "our DFT code", "known_error": "In our tests on 61 crystals, our DFT code and VASP agreed within 0.05 eV on a centre and 1 point on a share nine times in ten, but another choice of orbitals often changes a share by 10 to 60% of itself, and typically moves a centre by 0.1 eV, or by 0.3 for an early metal's d and 0.7 for a metal's p."}, "notes": ["Our DFT code projects the states on free atoms' orbitals, made orthogonal by Löwdin's method, and our own script averages over energy, so counts and shares are approximate.", "A shell's centre is the mean energy of the middle 80% of its filled states, over all its element's atoms, and its marks are the means around their 10% and 90% points. Its count includes its share of the bonds, so a formally empty shell has one too.", "Energies are from the Fermi level, and states are counted down to −12 eV, or −17 for Ti 3d, Ga 4s and Ga 4p. A shell may have gaps between its marks, so its centre is a mean and needn't be a level. Weight in a distant band can pull a mark far out, and the centre too.", "Densities of states are of both spins, and are converged to about 5%, except beside narrow peaks and in dips. Those at the Fermi level are averaged over about 0.1 eV, so beside a steep edge they take in its tail.", "The rest of the states lies in shells that aren't named, such as most elements' outer s, or in no orbital, as between the atoms. Most metals' empty p shells aren't projected on, so their neighbours' counts and shares take in part of that weight.", "The remaining notes are on the crystal's structure and ground state.", "r²SCAN puts the magnetic metals Cr, Fe and Co too low in energy beside many of their compounds, so one that has been made can seem unstable, most of all where that element is among its competing phases.", "r²SCAN can give a metal moments that are too large, or that the real one lacks, and can choose the wrong order."], "values": {"filled_shells": {"Ti 3d": {"electrons_per_atom": 2.9, "centre_eV": -1.87, "lower_mark_eV": -3.7, "upper_mark_eV": -0.5}, "Fe 3d": {"electrons_per_atom": 6.9, "centre_eV": -2.01, "lower_mark_eV": -3.3, "upper_mark_eV": -0.6}, "Ga 4s": {"electrons_per_atom": 1.2, "centre_eV": -7.09, "lower_mark_eV": -8.3, "upper_mark_eV": -3.2}, "Ga 4p": {"electrons_per_atom": 2.8, "centre_eV": -2.79, "lower_mark_eV": -5.0, "upper_mark_eV": -0.6}}, "states_at_the_fermi_level_per_eV_per_atom": 0.57, "mean_states_per_eV_per_atom_in_ranges_from_the_fermi_level": {"−1.5 to 0 eV": 1.16, "−0.3 to 0 eV": 0.79, "0 to 0.3 eV": 0.47, "0 to 1.5 eV": 0.77}, "shares_at_the_fermi_level_percent": {"Fe 3d": 40, "Ti 3d": 40, "Ga 4p": 4, "the rest": 16}, "states_at_the_fermi_level_per_eV_per_atom_of_its_element": {"Ti 3d": 0.46, "Fe 3d": 0.55, "Ga 4s": 0.026, "Ga 4p": 0.28}}, "structure": {"cell": {"a": 4.279, "b": 6.073, "c": 12.851}, "sites": [["Ti", "4g", 0, 0.2376, 0], ["Ti", "8l", 0, 0.255, 0.3295], ["Fe", "2b", 0, 0.5, 0.5], ["Fe", "4i", 0, 0, 0.168], ["Fe", "4j", 0.5, 0, 0.3386], ["Ga", "2c", 0.5, 0.5, 0]], "relaxed_in": "r²SCAN", "starting_structure": "a calculated one from the Alexandria database"}, "ground_state": {"method": "r²SCAN", "program": "our DFT code", "energy_above_hull_meV_per_atom": 25, "magnetic_order": "ferrimagnetic"}, "notes_on_the_results": {"notes": ["Within 1.5 eV of the Fermi level the density of states, per eV and atom and averaged over about 0.1 eV, is highest (1.58) at −1.25 eV. Within 1.5 eV of the Fermi level it is lowest (0.42) at +0.25 eV."]}, "run_times": {"this_property": ["Our DFT code, r²SCAN single point with density of states (12 atoms, 9×9×9 k-mesh, 16×16×16 k-mesh for the density of states, spin-polarised): 2.9 min on 16 vCPUs (AMD EPYC)."]}}